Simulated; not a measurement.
{"formula": "RbNaSr2Br6", "space_group": "R3", "property": "refractive index and optical absorption", "method": {"name": "r²SCAN+rVV10 by independent particles, moved to HSE06's gap, without excitons, local fields, phonons or spin–orbit coupling", "program": "dft", "known_error": "In our tests on 54 crystals with direct gaps over 1.2 eV, it missed the refractive index measured below the gap by 3% on average, while Abbe numbers were about a quarter too high, and absorption near the edge was often only half the measured."}, "notes": ["The onsets rest on HSE06's gap, which is too narrow in such halides, and leave out excitons, which lower a real edge and so take back part of that error. In our tests on five, that gap lay from 1.5 eV under the measured edge of absorption to 0.3 above it.", "The remaining notes are on the crystal's structure and ground state.", "The gap of a halide in r²SCAN+rVV10 is typically 25 to 35% too narrow, by our tests."], "caution": "Some of these results are doubtful; see the notes after them.", "structure": {"cell": {"a": 7.854, "c": 20.543}, "sites": [["Rb", "3a", 0, 0, 0], ["Na", "3a", 0, 0, 0.4795], ["Sr", "3a", 0, 0, 0.2787], ["Sr", "3a", 0, 0, 0.7889], ["Br", "9b", 0.0022, 0.3159, 0.8769], ["Br", "9b", 0.0241, 0.6111, 0.0461]], "relaxed_in": "r²SCAN+rVV10", "starting_structure": "a calculated one from the Alexandria database"}, "values": {"refractive_index_at_long_wavelengths": 1.67, "electronic_permittivity": 2.79, "refractive_index_at_589_nm": 1.7, "refractive_index_at_589_nm_by_polarisation": {"across c": 1.7, "along c": 1.69}, "birefringence_at_long_wavelengths": 0.007, "birefringence_at_589_nm": 0.007, "abbe_number": 36, "onset_of_direct_absorption_at_1_per_μm_eV": 5.71, "onset_above_band_gap_eV": 0.03, "onset_of_direct_absorption_at_10_per_μm_eV": 6.52, "direct_absorption_at_589_nm_per_μm": 0, "efficiency_of_an_ideal_solar_cell_0.5_μm_thick_by_direct_absorption_percent": 0.0}, "ground_state": {"method": "r²SCAN+rVV10", "program": "dft", "energy_above_hull_meV_per_atom": 72, "magnetic_order": "none"}, "notes_on_the_results": {"notes": ["Every transition is moved up by 0.62 eV, which makes the least direct gap 5.67 eV, as in HSE06. That is also its band gap.", "The transition across r²SCAN+rVV10's least direct gap, at Γ, is allowed: its Kane energy 2|p|²/m is 5.60 eV, as a mean over polarisations (4.7 across c and 7.5 along c). That is summed over the 3 transitions within about 0.03 eV of the lowest.", "The polarisations' onsets lie close together: their spread, from where one reaches 1 per μm to where all do, is 0.03 eV.", "Up to 13 eV, the mean ε₂, smoothed by 0.1 eV, has a peak of 4.7 at 7.5 eV.", "Spin–orbit coupling, which is left out, narrows the least direct gap by 0.15 eV, and may move the onsets by as much."]}, "run_times": {"this_property": ["HSE06 single point with band energies (10 atoms, 16 k-points, bands at 3 k-points): 14 s on 16 vCPUs (AMD EPYC).", "r²SCAN+rVV10 single point with independent-particle optics (10 atoms, 4×4×4 k-mesh, 113 bands, k·p interpolation between the k-points): 37 s on 4 vCPUs (AMD EPYC).", "r²SCAN+rVV10 single point with independent-particle optics (10 atoms, 4×4×4 k-mesh, 1 k-point for the optics, 44 empty bands): 45 s on 4 vCPUs (Intel Xeon).", "Together these used 9.2 vCPU-minutes."]}}